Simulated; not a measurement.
{"formula": "ZrSiO4", "space_group": "I4_1/amd", "property": "core-level shift in X-ray photoemission", "of": {"line": "Zr 3d", "reference": "zirconium, in space group 194"}, "method": {"name": "r²SCAN without spin–orbit coupling, with a core electron taken out of one atom in a supercell of 48 atoms, and the valence electrons relaxed (ΔSCF). Our own script subtracts the reference crystal's result", "program": "VASP 6.6.1, with our DFT code and pydefect 0.10.1 for a charged supercell's images", "known_error": "In our tests on 16 lines of oxides with a gap, 11 shifts were 0.4 to 1.5 eV above the measured ones, by 1.1 on average, and the others, which were Ti's and those of the narrow-gap Bi₂O₂Se, were up to 0.8 below them."}, "notes": ["The hole leaves the supercell charged. The screening part includes a correction of +0.66 eV for its periodic images, with the electrons' permittivity of 3.8 to 4.0 that our DFT code gives in r²SCAN.", "Counted from the valence band's top, as the known error's measurements of such crystals are too, a shift tells as much of that top as of the atom's charge. Counted from the Fermi level, as most spectra are, the line would lie higher by up to that top's real distance from the conduction band. The top is r²SCAN's, whose error differs between kinds of state, so a small shift between two crystals with unlike tops may be the functional's.", "A positive shift is a higher binding energy than the reference's. The initial-state part is from the level's depth in the ground state, and the screening part is positive where the hole is screened less well than in the reference. Satellites, vibrations and surfaces are left out.", "The level's depth is from the crystal's own cell, and the screening part from two runs of the supercell with the same settings, with the hole and without. There the hole's atom is a species of its own, and the others may have softer PAW files.", "The reference was calculated at its measured structure.", "The remaining notes are on the crystal's structure and ground state.", "The gap in r²SCAN is typically 20 to 30% too narrow, by our tests."], "structure": {"origin_choice": 2, "cell": {"a": 6.624, "c": 5.989}, "sites": [["Zr", "4a", 0, 0.75, 0.125], ["Si", "4b", 0, 0.25, 0.375], ["O", "16h", 0, 0.066, 0.1959]], "relaxed_in": "r²SCAN", "starting_structure": "a measured one from the Crystallography Open Database"}, "values": {"binding_energy_from_the_valence_band_top_eV": 180.12, "binding_energy_shift_eV": 1.32, "initial_state_part_eV": -1.01, "screening_part_eV": 2.32, "counted_from": "the valence band's top", "reference_counted_from": "the Fermi level"}, "ground_state": {"method": "r²SCAN", "program": "our DFT code", "energy_above_hull_meV_per_atom": 0, "magnetic_order": "none"}, "run_times": {"this_property": ["Our DFT code, r²SCAN DFPT permittivity and Born charges with their ground state (12 atoms, 4×4×4 k-mesh, 4×4×4 k-mesh for the density and further k-points of its own for the field's response): 8 s on 4 vCPUs (AMD EPYC).", "pydefect, image-charge correction: 2 s on 4 vCPUs (Intel Xeon).", "Its runs, timed or not, include those on its reference."]}}